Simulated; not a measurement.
{"material": "amorphous SiO₂/largely crystalline HfO₂ with an oxide layer of 75% Yb and 25% Ta", "family": "dipole layers between amorphous silica and largely crystalline hafnia", "design": {"dopant": "Yb", "codopant": "Ta", "share": 25}, "added_cations_1e14_per_cm2": {"Ta": 1.81, "Yb": 5.44}, "method": "Learned potentials made this structure. NEP89 quenched the two films, and PET-MAD relaxed them, and then, with every mass set to 25 u, melted the middle of the stack at 5000 K, held it at 3200 K for 4.5 ps, cooled it to 1400 K in 9 ps and then to 100 K, and relaxed it. r²SCAN in VASP at 420 eV (PAW, Γ point, dipole correction) then relaxed it for up to 12 steps, towards 0.12 eV/Å. Atoms tagged 0 stayed where the potentials put them, and those tagged 2 moved as one body. A threshold shift is the vacuum step of a blank, which is the same stack with a layer of HfO₂, less this stack's. The learned potential is poor for open 4f shells, so it melted Lu in place of Yb, and only the DFT relaxation tells the two apart. There Yb is trivalent, with its 4f electrons held in the core, so their levels are left out of the gap. Our DFT code has no PAW file of Eu, Gd or Yb with 4f in the core, so VASP calculated these cells. The undoped ones are our DFT code's.", "check_against_measurements": "This method missed its check: for six elements, differences between mean shifts were 0.32 V off, where 0.25 was allowed and predicting no change gives 0.44. That supports a large change's direction, and not its size. The other quantities are unchecked. No measured shift was compared for Yb.", "limits": "There is no silicon channel, gate metal or fixed charge, and the layer was put at the interface by hand. The potentials have no explicit long-range electrostatics. PET-MAD's energies favour large dipoles more than r²SCAN's do, so it probably exaggerates differences between layers. The slab's free faces can set its gap. The melt's height is fixed by an assumed volume for each oxide, which the added thickness mostly repeats.", "note": "This is one small glass. Its step scatters from glass to glass by 0.6 to 1.2 V, depending on the layer, so only the mean of many is a prediction. A state's shares are of its weight inside VASP's PAW spheres, and another division would give other shares.", "zero_of_the_shifts": "The blank only adds HfO₂ to HfO₂, which should shift nothing, yet its vacuum step lies 0.26 ± 0.05 V from that of the stack with no layer, for an unknown cause. So the zero of these shifts is unsure by about that much, and those from the blank were mostly more negative than the measured ones.", "threshold_shift_of_all_cells_V": {"mean": 0.003, "standard_error": 0.075, "cells": 128, "mean_from_the_stack_with_no_layer": 0.268}, "r2SCAN": {"vacuum_step_hafnia_less_silica_eV": -1.526, "slab_gap_eV": 4.533, "highest_filled_state_shares": {"O": 0.93, "Si": 0.0, "Hf": 0.05, "Yb": 0.02, "Ta": 0.0}, "lowest_empty_state_shares": {"O": 0.15, "Si": 0.0, "Hf": 0.85, "Yb": 0.0, "Ta": 0.0}, "threshold_shift_V": 0.025, "largest_force_left_eV_per_angstrom": 0.225, "dopants": {"Ta": {"effective_coordination_number": 4.76, "oxygen_bond_angstrom": 1.919, "share_of_its_oxygens_on_Si": 0.2, "share_of_its_oxygens_on_Hf": 0.4}, "Yb": {"effective_coordination_number": 4.72, "oxygen_bond_angstrom": 2.165, "share_of_its_oxygens_on_Si": 0.36, "share_of_its_oxygens_on_Hf": 0.45}}, "Si_O_Si_bridges": 43, "oxygens_on_one_Si": 10, "O_O_bonds": 0}, "structure_from_the_learned_potentials": {"cell_angstrom": [10.5, 10.5, 29.0], "elements": "O Si O O O O Si O O O Si O O O Si O O Si O Si O Si O O O Si O Si Si O Si Si O O O O Si O O O O O Si O O O O O Si Si Si Si O O O O O O O O Si O O Si Si Si O O Si O Si O O Hf O Hf Hf Hf Hf O Hf O Hf Hf O O Hf O Hf O Hf O Hf O O Hf O O O Hf O Hf O O O O O O O O O O Hf O O O O O O O O O O O Hf Hf Hf O Hf O O Hf O O O O Hf O Hf O Hf O O O O Yb O Ta Yb Yb O O O O O O O Yb O O Ta Yb Yb O O O", "tags": "0101000010011010010001010111010000100011110111101101010110111110100100111122112212211212121122221111122122211221212221111222122111121211122221211111111111111111111111", "positions_angstrom": [[2.121, 7.28, 5.023], [6.446, 9.571, 9.446], [10.264, 1.556, 7.758], [3.988, 0.236, 12.353], [2.691, 8.242, 7.512], [8.355, 8.876, 6.577], [4.831, 10.38, 5.906], [0.05, 10.174, 5.797], [2.461, 9.342, 10.739], [6.27, 8.581, 8.145], [0.687, 0.964, 6.534], [8.894, 2.048, 15.012], [1.494, 2.35, 9.582], [10.127, 7.461, 5.394], [1.367, 8.194, 11.036], [0.096, 8.623, 7.81], [5.405, 4.219, 6.172], [6.215, 4.503, 9.269], [1.073, 3.748, 7.362], [0.381, 2.865, 8.517], [3.674, 9.359, 5.328], [9.197, 3.192, 10.908], [3.021, 3.514, 5.499], [8.583, 7.134, 11.65], [0.8, 4.905, 5.039], [2.854, 1.095, 13.193], [3.283, 1.812, 14.562], [7.596, 9.439, 14.148], [0.868, 6.426, 5.606], [7.104, 3.354, 8.448], [1.425, 3.586, 5.787], [3.498, 0.993, 8.129], [4.831, 1.484, 5.432], [4.603, 10.494, 7.499], [6.516, 0.703, 9.174], [6.742, 6.724, 6.415], [9.913, 8.779, 6.347], [4.023, 2.496, 7.731], [3.623, 0.826, 9.717], [1.548, 4.436, 11.144], [7.841, 9.189, 10.193], [8.811, 4.505, 11.758], [6.857, 8.356, 6.659], [4.424, 4.364, 13.183], [1.85, 7.312, 12.264], [9.754, 3.606, 9.421], [7.111, 5.558, 10.102], [1.055, 6.288, 7.225], [5.907, 4.788, 13.713], [7.804, 5.745, 11.546], [1.317, 7.613, 8.115], [8.814, 8.711, 11.397], [0.813, 2.128, 5.384], [10.397, 8.909, 11.146], [2.126, 0.716, 7.276], [2.432, 2.205, 12.11], [5.251, 2.517, 16.187], [6.137, 9.443, 5.663], [7.952, 2.178, 10.733], [1.378, 7.274, 9.676], [3.828, 10.168, 10.837], [10.388, 2.411, 11.686], [6.727, 3.413, 13.996], [5.452, 5.758, 6.786], [6.762, 2.225, 9.627], [3.242, 7.932, 5.994], [4.287, 6.706, 6.179], [5.174, 9.336, 10.439], [4.372, 2.923, 6.188], [5.309, 5.519, 8.392], [1.378, 2.861, 11.124], [8.461, 9.575, 12.743], [4.848, 2.033, 19.367], [7.972, 5.754, 18.454], [2.577, 3.299, 21.956], [4.328, 4.713, 22.442], [4.173, 5.844, 18.705], [9.665, 3.015, 19.826], [4.327, 9.96, 22.456], [6.082, 5.825, 22.162], [5.897, 8.495, 19.749], [9.576, 3.296, 21.96], [0.827, 4.711, 22.442], [2.683, 8.515, 19.828], [2.59, 4.147, 18.316], [2.577, 0.573, 22.16], [9.416, 8.396, 19.927], [4.326, 8.587, 23.927], [1.016, 0.44, 18.338], [7.823, 3.338, 23.915], [4.906, 0.941, 17.499], [9.731, 1.531, 18.371], [9.578, 2.045, 23.544], [2.577, 8.547, 21.972], [4.324, 3.341, 23.913], [0.828, 9.959, 22.456], [6.625, 8.234, 14.333], [7.622, 7.29, 19.75], [1.079, 1.91, 19.906], [0.864, 5.341, 18.478], [0.805, 0.438, 16.334], [7.829, 4.711, 22.446], [0.827, 6.145, 23.973], [7.899, 9.755, 20.335], [4.328, 0.902, 23.972], [6.074, 3.301, 21.958], [6.075, 8.548, 21.972], [0.665, 4.483, 20.315], [7.951, 4.514, 20.336], [0.828, 0.901, 23.974], [0.83, 3.34, 23.913], [2.193, 9.26, 18.004], [2.578, 7.292, 23.551], [4.314, 4.405, 20.303], [7.833, 6.145, 23.976], [9.577, 0.568, 22.164], [6.08, 0.574, 22.162], [2.237, 6.686, 19.065], [8.83, 9.467, 15.24], [0.979, 8.227, 15.371], [0.796, 9.49, 20.232], [9.579, 5.823, 22.158], [9.576, 8.545, 21.971], [4.327, 6.146, 23.971], [6.199, 3.404, 19.906], [7.826, 9.959, 22.458], [6.078, 2.049, 23.543], [5.53, 5.431, 15.143], [2.898, 2.775, 19.701], [2.855, 1.368, 18.072], [9.947, 6.867, 18.773], [2.578, 2.05, 23.542], [4.24, 9.733, 20.304], [2.576, 5.825, 22.157], [3.482, 7.867, 14.961], [7.943, 6.75, 16.779], [8.025, 0.458, 18.593], [7.828, 0.9, 23.977], [9.579, 7.291, 23.551], [0.828, 8.586, 23.927], [6.079, 7.294, 23.553], [6.106, 4.809, 18.426], [7.823, 8.585, 23.929], [4.35, 7.192, 20.225], [6.655, 5.741, 12.669], [5.427, 7.492, 15.859], [0.606, 6.036, 16.578], [7.068, 1.969, 15.19], [3.798, 3.801, 15.272], [2.563, 9.789, 15.634], [6.789, 0.387, 14.253], [2.121, 5.164, 14.328], [5.346, 7.42, 18.018], [5.594, 3.288, 10.231], [7.735, 2.028, 19.84], [9.508, 4.318, 18.256], [7.13, 1.319, 17.025], [2.757, 5.47, 12.335], [6.153, 10.06, 18.474], [1.65, 0.092, 13.659], [2.107, 6.637, 15.491], [10.233, 0.47, 14.583], [9.706, 7.902, 16.595], [4.542, 9.978, 16.302], [9.454, 9.454, 18.181], [3.436, 5.872, 16.671]]}, "structure_after_r2SCAN": {"cell_angstrom": [10.5, 10.5, 29.0], "elements": "O Si O O O O Si O O O Si O O O Si O O Si O Si O Si O O O Si O Si Si O Si Si O O O O Si O O O O O Si O O O O O Si Si Si Si O O O O O O O O Si O O Si Si Si O O Si O Si O O Hf O Hf Hf Hf Hf O Hf O Hf Hf O O Hf O Hf O Hf O Hf O O Hf O O O Hf O Hf O O O O O O O O O O Hf O O O O O O O O O O O Hf Hf Hf O Hf O O Hf O O O O Hf O Hf O Hf O O O O Yb O Ta Yb Yb O O O O O O O Yb O O Ta Yb Yb O O O", "tags": "0101000010011010010001010111010000100011110111101101010110111110100100111122112212211212121122221111122122211221212221111222122111121211122221211111111111111111111111", "positions_angstrom": [[2.121, 7.28, 5.023], [6.49, 9.586, 9.429], [10.264, 1.556, 7.758], [4.107, 0.188, 12.38], [2.691, 8.242, 7.512], [8.355, 8.876, 6.577], [4.831, 10.38, 5.906], [0.05, 10.174, 5.797], [2.552, 9.274, 10.812], [6.27, 8.581, 8.145], [0.687, 0.964, 6.534], [9.032, 2.08, 15.228], [1.505, 2.355, 9.571], [10.127, 7.461, 5.394], [1.392, 8.183, 11.054], [0.096, 8.623, 7.81], [5.405, 4.219, 6.172], [6.178, 4.496, 9.303], [1.073, 3.748, 7.362], [0.381, 2.865, 8.517], [3.674, 9.359, 5.328], [9.215, 3.164, 10.886], [3.021, 3.514, 5.499], [8.721, 7.113, 11.447], [0.8, 4.905, 5.039], [3.017, 1.056, 13.258], [3.544, 2.015, 14.42], [7.782, 9.413, 14.206], [0.868, 6.426, 5.606], [7.116, 3.394, 8.478], [1.425, 3.586, 5.787], [3.498, 0.993, 8.129], [4.831, 1.484, 5.432], [4.603, 10.494, 7.499], [6.54, 0.714, 9.129], [6.742, 6.724, 6.415], [9.913, 8.779, 6.347], [4.023, 2.496, 7.731], [3.625, 0.784, 9.717], [1.684, 4.326, 11.274], [7.912, 9.232, 10.135], [8.901, 4.494, 11.726], [6.857, 8.356, 6.659], [4.635, 4.58, 13.166], [1.792, 7.273, 12.296], [9.752, 3.606, 9.405], [6.991, 5.526, 10.244], [1.055, 6.288, 7.225], [6.117, 4.836, 13.781], [7.912, 5.747, 11.555], [1.317, 7.613, 8.115], [8.874, 8.715, 11.333], [0.813, 2.128, 5.384], [10.459, 8.974, 11.134], [2.126, 0.716, 7.276], [2.358, 1.924, 12.08], [5.405, 2.445, 16.362], [6.137, 9.443, 5.663], [7.936, 2.19, 10.738], [1.386, 7.281, 9.678], [3.886, 10.15, 10.856], [10.39, 2.364, 11.654], [6.754, 3.358, 14.1], [5.452, 5.758, 6.786], [6.758, 2.227, 9.618], [3.242, 7.932, 5.994], [4.287, 6.706, 6.179], [5.241, 9.342, 10.438], [4.372, 2.923, 6.188], [5.309, 5.519, 8.392], [1.411, 2.769, 11.145], [8.435, 9.452, 12.709], [5.01, 1.932, 19.497], [8.127, 5.635, 18.614], [2.705, 3.143, 22.087], [4.455, 4.557, 22.573], [4.302, 5.697, 18.856], [9.795, 2.879, 19.975], [4.455, 9.804, 22.586], [6.21, 5.669, 22.292], [6.011, 8.356, 19.881], [9.704, 3.139, 22.091], [0.955, 4.554, 22.573], [2.815, 8.358, 19.981], [2.693, 4.016, 18.531], [2.705, 0.417, 22.29], [9.525, 8.274, 20.049], [4.454, 8.43, 24.058], [1.172, 0.319, 18.552], [7.951, 3.181, 24.046], [5.075, 0.847, 17.65], [9.873, 1.357, 18.582], [9.706, 1.888, 23.675], [2.704, 8.391, 22.103], [4.452, 3.185, 24.044], [0.956, 9.802, 22.586], [6.796, 8.248, 14.554], [7.742, 7.178, 19.875], [1.219, 1.804, 20.07], [0.987, 5.209, 18.644], [0.957, 0.338, 16.555], [7.957, 4.555, 22.576], [0.955, 5.989, 24.104], [8.032, 9.64, 20.475], [4.456, 0.746, 24.103], [6.202, 3.144, 22.089], [6.203, 8.392, 22.103], [0.762, 4.371, 20.473], [8.08, 4.396, 20.479], [0.956, 0.744, 24.105], [0.958, 3.183, 24.044], [2.335, 9.132, 18.168], [2.706, 7.136, 23.682], [4.456, 4.273, 20.449], [7.961, 5.988, 24.106], [9.705, 0.412, 22.295], [6.207, 0.417, 22.292], [2.378, 6.555, 19.176], [9.092, 9.42, 15.223], [1.131, 8.048, 15.543], [0.918, 9.361, 20.365], [9.706, 5.667, 22.288], [9.703, 8.388, 22.101], [4.455, 5.99, 24.102], [6.338, 3.296, 20.047], [7.954, 9.802, 22.588], [6.206, 1.892, 23.673], [5.765, 5.411, 15.252], [3.046, 2.633, 19.86], [3.007, 1.223, 18.28], [10.073, 6.726, 18.941], [2.706, 1.893, 23.672], [4.362, 9.574, 20.452], [2.704, 5.669, 22.288], [3.652, 7.699, 15.217], [8.063, 6.662, 16.955], [8.135, 0.335, 18.732], [7.956, 0.743, 24.108], [9.707, 7.135, 23.682], [0.956, 8.43, 24.058], [6.207, 7.138, 23.684], [6.252, 4.712, 18.581], [7.951, 8.429, 24.06], [4.478, 7.041, 20.375], [6.996, 5.812, 12.878], [5.654, 7.407, 16.036], [0.729, 5.876, 16.746], [7.198, 1.94, 15.33], [4.103, 3.806, 15.307], [2.672, 9.587, 15.851], [7.013, 0.381, 14.336], [2.293, 5.079, 14.411], [5.424, 7.31, 18.17], [5.541, 3.24, 10.203], [7.854, 1.928, 19.939], [9.638, 4.176, 18.413], [7.262, 1.153, 17.135], [2.843, 5.494, 12.392], [6.266, 9.933, 18.62], [1.895, 0.084, 13.971], [2.248, 6.453, 15.67], [10.431, 0.547, 14.828], [9.819, 7.808, 16.69], [4.644, 9.969, 16.4], [9.519, 9.296, 18.287], [3.58, 5.617, 16.816]]}, "run_times": ["melt and quench of 2 cells with the learned potential PET-MAD, 64 runs (166 atoms): 2,061 to 5,567 s each on 4 vCPUs (AMD EPYC, Intel Xeon).", "r²SCAN relaxation in VASP, 128 runs (166 atoms): 935 to 7,889 s each on 16 vCPUs (AMD EPYC, Intel Xeon).", "HSE06 single point in VASP, 4 runs (166 atoms): 1,552 to 1,945 s each on 16 vCPUs (AMD EPYC)."]}